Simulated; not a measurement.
{"formula": "K3Er3SnS8", "space_group": "R-3m", "property": "Mössbauer parameters", "of": {"nucleus": "119Sn"}, "method": {"name": "r²SCAN+rVV10", "program": "our DFT code", "known_error": "In our tests its isomer shifts missed 27 measured ones by 0.12 mm/s on average, and its splittings were typically a quarter off, and too large for tin(II)."}, "notes": ["The parameters are for atoms at rest. Velocities are for the γ ray of 23.87 keV. The splitting has the sign of eQVzz, for the excited level's tabulated quadrupole moment Q of −132 mb (Stone, IAEA, INDC(NDS)-0833, 2021).", "The isomer shift is against CaSnO₃ or SnO₂, from the density at the nucleus by a straight line that is fitted to the measured shifts of 27 sites. How well it ranks similar crystals hasn't been tested. Any hyperfine field from the 4f moments of Er is left out.", "Spin–orbit coupling is left out, which can move the gradients at and beside Sn. In our tests it moved some heavy elements' by next to nothing, and Bi's in Bi₂Se₃ by over half.", "The remaining notes are on the crystal's structure and ground state.", "Er is calculated as trivalent, with its 4f electrons held in the core, so their moment and levels are left out. Its PAW file is pslibrary's, regenerated with an added f projector that was set by agreement with VASP.", "The ground state's values with spin–orbit coupling are our DFT code's without it, plus the changes that VASP finds in r²SCAN, since our DFT code can't add it with our PAW files that hold 4f electrons in the core."], "caution": "The crystal's structure or ground state is in some doubt; see the notes after the results.", "structure": {"cell": {"a": 7.816, "c": 22.202}, "sites": [["K", "9d", 0.5, 0, 0.5], ["Er", "9e", 0.5, 0, 0], ["Sn", "3a", 0, 0, 0], ["S", "6c", 0, 0, 0.2666], ["S", "18h", 0.1598, 0.8402, 0.0654]], "relaxed_in": "r²SCAN+rVV10", "starting_structure": "a calculated one from the Alexandria database"}, "values": {"sites": {"Sn": {"isomer_shift_mm_per_s": 1.07, "quadrupole_splitting_mm_per_s": 0.07, "Vzz_1e21_V_per_m2": -0.84, "asymmetry": 0, "Vzz_axis": "along c"}}}, "ground_state": {"method": "r²SCAN+rVV10", "program": "our DFT code", "energy_above_hull_meV_per_atom": 22, "magnetic_order_without_4f_moments": "none"}, "notes_on_the_results": {"notes": ["By Löwdin's projections, Sn's valence shell holds 1.15 s and 1.95 p electrons, of which the p orbital along the axis of Vzz holds 0.67 electrons, and the two across it 0.64 each on average. These counts move charge from anions to cations, so they compare only between sites with like neighbours, and to about 0.03 electron. In our tests an imbalance of under 0.2 electron followed the gradient poorly. In a few test crystals an s electron was worth about +3.6 mm/s of shift, and a p electron −0.4.", "The remaining notes are on the crystal's structure and ground state.", "At its size, the gap in r²SCAN+rVV10 is typically 20 to 40% too narrow, by our tests, and can be under half the real one."]}, "run_times": {"this_property": ["Our DFT code, r²SCAN+rVV10 single point with electric field gradients (15 atoms, 100 k-points): 60 s on 4 vCPUs (Intel Xeon).", "Our DFT code, r²SCAN+rVV10 single point (15 atoms, 100 k-points): 73 s on 4 vCPUs (Intel Xeon).", "Together these used 8.9 vCPU-minutes."]}}